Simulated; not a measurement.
{"formula": "Mn2As", "space_group": "Pnma", "property": "relaxed structure and formation energy", "method": {"name": "r²SCAN", "program": "dft", "known_error": "On magnetic metals in our tests, it missed measured formation enthalpies by 0.08 eV per atom and volumes by 2% on average. Its competing phases and elements may have used any of our builds. Put on one zero, their energies agreed within 0.13 meV per atom in nine of ten, but about one magnetic run in fifty ended in another state."}, "notes": ["A learned potential took the relaxation's first steps, and DFT finished it. No distortion of lower symmetry was looked for, except any that an order of spins or orbitals brings, so the crystal may be unstable against one.", "The hull is built from a list of measured and predicted phases of these elements, in the same method. Most of those were relaxed by a learned potential and then loosely by DFT, which in a few left the potential's cell as it was.", "In our tests the cohesive energies of 22 transition metals missed by 0.4 eV per atom on average, and a compound carries its elements' errors in proportion.", "The states at the Fermi level are averaged over about 0.1 eV.", "A label such as Mn1 counts that element's sites, in the structure's order.", "The formation energy is relative to antiferromagnetic δ-Mn (lower in r²SCAN than its usual form) and black As (not its usual form).", "r²SCAN can give a metal moments that are too large, or that the real one lacks, and can choose the wrong order.", "r²SCAN's large moments on Mn made several metals' volumes over 5% too large in our tests."], "caution": "Some of these results are doubtful; see the notes after them.", "values": {"formation_energy_eV_per_atom": -0.334, "energy_above_hull_meV_per_atom": 30, "cohesive_energy_eV_per_atom": 3.44, "band_gap_eV": 0.0, "states_at_fermi_level_per_eV_per_atom": 0.31, "unenhanced_sommerfeld_coefficient_mJ_per_K2_per_mol_of_atoms": 0.72, "density_g_per_cm3": 6.67, "volume_Å3_per_atom": 15.33, "magnetic_order": "ferrimagnetic", "kind_of_order_is_decided_in_this_method": false, "net_moment_μB_per_formula_unit": 0.94, "dimensions_of_bonding": 3, "is_polar": false, "nearest_neighbours_Å": {"Mn–As": 2.44}, "neighbours": {"Mn1": "5 As (1 at 2.60, 2 at 2.67 and 2 at 2.80 Å) and 8 Mn at 2.84 to 3.29 Å", "Mn2": "4 As (1 at 2.44, 2 at 2.47 and 1 at 2.62 Å) and 8 Mn at 2.71 to 3.21 Å [MnAs₄ tetrahedron, angles 97 to 116°]", "As": "9 Mn at 2.44 to 2.80 Å"}, "lowest_mixture_of_other_formulas": [{"formula": "Mn3As2", "space_group": "Ibam", "share_of_atoms": 0.556, "formation_energy_eV_per_atom": -0.43, "structure_is_from": "our own calculations"}, {"formula": "Mn3As", "space_group": "Cmcm", "share_of_atoms": 0.444, "formation_energy_eV_per_atom": -0.275, "structure_is_from": "the Materials Project"}], "energy_above_that_mixture_meV_per_atom": 27}, "measured": ["Measured on Mn2As (P4/nmm): volume 14.86 Å³/atom (diffraction)."], "structure": {"cell": {"a": 6.616, "b": 3.802, "c": 7.313}, "sites": [["Mn", "4c", 0.0362, 0.25, 0.1807], ["Mn", "4c", 0.1299, 0.25, 0.5593], ["As", "4c", 0.2409, 0.25, 0.8768]], "relaxed_in": "r²SCAN", "before_relaxation": {"source": "a calculated one from the Open Quantum Materials Database", "space_group": "Pnma", "cell": {"a": 6.28, "b": 3.444, "c": 7.427}, "sites": [["Mn", "4c", 0.0479, 0.25, 0.1663], ["Mn", "4c", 0.1341, 0.25, 0.5631], ["As", "4c", 0.2507, 0.25, 0.8648]]}}, "notes_on_the_results": {"notes": ["Through its 5 As, Mn1 shares edges with 12 Mn, and corners with 16 Mn (Mn–As–Mn 111 to 150°). Through its 4 As, Mn2 shares edges with 8 Mn, and corners with 16 Mn (Mn–As–Mn 100 to 150°).", "The crystal lies 30 meV per atom above another structure of this formula, a measured one (COD 9008324) in space group P4/nmm. That structure has a formation energy of −0.364 eV per atom and 15.7 Å³ per atom, and is listed with 6 atoms in its primitive cell. On its own mesh of k-points, that structure's gap is zero in r²SCAN (a full calculation may find another magnetic order, and a gap that differs by about 1 eV).", "The magnetic order is undecided, since the lowest states are too close to rank with confidence."]}, "run_times": {"relaxation_and_ground_state": ["The learned potential PET-OMat, first guess at the structure, which DFT may not use (12 atoms): 10 s on 4 vCPUs (AMD EPYC).", "r²SCAN single point, 29 runs (12 atoms, spin-polarised): from 21 s (168 k-points, light settings) to 47 s (200 k-points, light settings) on 4 vCPUs (Intel Xeon), summing to 16 min.", "r²SCAN single point, 55 runs (spin-polarised): from 6 s (12 atoms, 200 k-points, light settings) to 42 s (12 atoms, 480 k-points) on 16 vCPUs, summing to 15 min.", "r²SCAN relaxation, 15 runs (12 atoms, spin-polarised): from 12 s (224 k-points, 3 steps) to 85 s (240 k-points, 9 steps) on 16 vCPUs, summing to 10 min.", "r²SCAN single point with band energies (12 atoms, 500 k-points, bands at 224 k-points, spin-polarised): 49 s on 16 vCPUs (Intel Xeon).", "Together these used 8.1 vCPU-hours."]}}